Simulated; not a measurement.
{"series": "On bare bixbyite In₂O₃(111), one In atom takes one Me₂amd after another", "what_changes": "their number", "about": "These values are gathered from the members' own records, and the series may have further members that aren't given here. A pair of members is compared in the methods that have both. The methods disagree on it if two put it in opposite orders, each by more than any stated margin, and it's otherwise too close to tell if one is within that margin. Signs are counted likewise. A percentage is null where the mean size is within the margin. Agreement between methods doesn't show that they're right.", "quantities": [{"quantity": "the energy to take up the last ligand from its acid, in eV", "methods_and_checks": ["A model of a step in thermal atomic layer etching. Materials and reagents are varied systematically, so this pair needn't be a known or workable etch. Each value is the energy of its equation's right side less the left, so a large positive one is a very unfavourable step. What isn't in square brackets is a gas. Each gas is the one written molecule, though some would condense or form dimers, as those of Al and Ga do strongly. Plane-wave PAW DFT, with no zero-point terms. Learned potentials proposed the structures, r²SCAN+rVV10 converged them, and any other method is a single point on those. RPBE has no dispersion term, so can put a state that dispersion binds, as it does a large adsorbed molecule, far too high. This sort missed our check against whether acetylacetone etches oxide powders continuously, a little or not at all, which tests only an order. Over 9 cases, the energy of an atom's whole removal from one flat face in r²SCAN+rVV10 put 7 of 20 like pairs (35%) in the measured order, where the mark was 75% and chance gives 50%. So these energies alone don't tell which oxides an acid etches. No other acid was tested. Split afterwards, 4 of 6 pairs of one valence were right, but only 3 of the other 14. The likely reason is that these energies lack the entropy of the gas that is used up, and so favour a metal that takes more ligands. With two or more ligands on the atom, one search alone can miss a far lower form. "], "members": [{"member": "1", "note": "[surface] + H(Me₂amd) → [In with 1 Me₂amd, 1 H]. Me₂amd is N,N'-dimethylacetamidinate. By a learned potential, the surface with 1 Me₂amd on its In atom and 1 H on its O atoms is metastable by about 0.2 eV.", "r²SCAN+rVV10": -1.92, "HSE06-D3(BJ)": -1.89, "rev-vdW-DF2": -1.49, "RPBE": -0.19}, {"member": "2", "note": "[In with 1 Me₂amd, 1 H] + H(Me₂amd) → [In with 2 Me₂amd, 2 H]. Me₂amd is N,N'-dimethylacetamidinate. By a learned potential, the surface with 2 Me₂amd on its In atom and 2 H on its O atoms is metastable by about 0.7 eV.", "r²SCAN+rVV10": -0.76, "HSE06-D3(BJ)": -0.69, "rev-vdW-DF2": -0.51, "RPBE": 0.78}, {"member": "3", "note": "[In with 2 Me₂amd, 2 H] + H(Me₂amd) → [In with 3 Me₂amd, 3 H]. Me₂amd is N,N'-dimethylacetamidinate. By a learned potential, the surface with 3 Me₂amd on its In atom and 3 H on its O atoms is metastable by about 1.3 eV.", "r²SCAN+rVV10": -0.82, "HSE06-D3(BJ)": -0.82, "rev-vdW-DF2": -0.59, "RPBE": 0.72}], "agreement": {"margin": 0.03, "all methods but RPBE": {"on_each_member's_sign": {"agree": 3, "disagree": 0}, "on_each_pair's_order": {"agree": 3, "disagree": 0}}, "all methods": {"on_each_member's_sign": {"agree": 1, "disagree": 2}, "on_each_pair's_order": {"agree": 3, "disagree": 0}}, "HSE06-D3(BJ) against r²SCAN+rVV10": {"on_each_member's_sign": {"agree": 3, "disagree": 0}, "on_each_pair's_order": {"agree": 3, "disagree": 0}, "mean_difference": 0.0333, "mean_absolute_difference_as_percent_of_the_mean_size": 2.9, "mean_absolute_difference_in_changes_between_members_as_percent_of_their_mean_size": 6.0}, "rev-vdW-DF2 against r²SCAN+rVV10": {"on_each_member's_sign": {"agree": 3, "disagree": 0}, "on_each_pair's_order": {"agree": 3, "disagree": 0}, "mean_difference": 0.303, "mean_absolute_difference_as_percent_of_the_mean_size": 26.0, "mean_absolute_difference_in_changes_between_members_as_percent_of_their_mean_size": 17.2}, "RPBE against r²SCAN+rVV10": {"on_each_member's_sign": {"agree": 1, "disagree": 2}, "on_each_pair's_order": {"agree": 3, "disagree": 0}, "mean_difference": 1.6, "mean_absolute_difference_as_percent_of_the_mean_size": 137.4, "mean_absolute_difference_in_changes_between_members_as_percent_of_their_mean_size": 16.4}}}]}